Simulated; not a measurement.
{"formula": "AcUS4", "space_group": "C2/c", "property": "band gap", "method": {"name": "HSE06, without phonons or spin–orbit coupling", "program": "dft", "known_error": "We have no test on such magnets, and in our tests on four magnetic dioxides of actinides HSE06 missed the measured gap by 0.3 eV on average."}, "notes": ["Whether the gap is direct is judged in the zone of the magnetic cell, which is twice as large as the crystal's primitive cell and folds its bands.", "Spin–orbit coupling, which is left out, splits a partly filled f shell, and may change this gap markedly.", "The remaining notes are on the crystal's structure and ground state.", "A partly filled 5f shell has several states in r²SCAN, and a calculation can end in one that is up to 0.1 eV per atom above the lowest, with another gap and another ranking of the magnetic orders.", "The ground state's moments on uranium are the spins alone, without the orbital moments that spin–orbit coupling brings. The real moments on uranium, and their order, may be quite different, or they may vanish.", "r²SCAN puts the filled 5f levels of uranium too high and the empty ones too low, so the real gap may be much wider than r²SCAN's.", "r²SCAN+rVV10 can choose the wrong magnetic order, or give one to a crystal that really has none."], "values": {"band_gap_eV": 2.36, "gap_type": "direct", "least_direct_gap_eV": 2.36, "band_gap_with_spin_orbit_eV": null}, "structure": {"cell": {"a": 14.41, "b": 6.713, "c": 6.959, "beta": 109.99}, "sites": [["Ac", "4e", 0, 0.2136, 0.25], ["U", "4c", 0.25, 0.25, 0], ["S", "8f", 0.1002, 0.432, 0.9867], ["S", "8f", 0.1555, 0.0447, 0.6467]], "relaxed_in": "r²SCAN+rVV10", "starting_structure": "a calculated one from the Alexandria database"}, "ground_state": {"method": "r²SCAN+rVV10", "program": "dft", "energy_above_hull_meV_per_atom": 122, "band_gap_eV": 1.03, "band_gap_with_spin_orbit_eV": 0.86, "magnetic_order": "antiferromagnetic"}, "notes_on_the_results": {"notes": ["HSE06 with spin–orbit coupling isn't set up here for magnets. The change that the coupling makes in r²SCAN+rVV10 would leave a gap of 2.19 eV, but what it does to this partly filled shell there needn't hold in HSE06."]}, "run_times": {"this_property": ["HSE06 single point with band energies, 2 runs (24 atoms, 9 k-points, bands at 3 k-points, spin-polarised): 9.7 to 13 min each on 32 vCPUs (Intel Xeon).", "PBEsol+U single point, 2 runs (24 atoms, 9 k-points, spin-polarised): 47 s to 2.2 min each on 4 vCPUs (Intel Xeon).", "PBEsol+U search for the lowest filling of the orbitals (24 atoms, 9 k-points, spin-polarised, light settings): 88 s on 4 vCPUs (Intel Xeon).", "Together these used 12 vCPU-hours."]}}